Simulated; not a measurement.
{"formula": "CaMg14FeO16", "space_group": "Pmmm", "property": "orbital make-up of the electronic states", "method": {"name": "r²SCAN+U (U = 2.5 eV on Fe), with Löwdin's projections of the states", "program": "our DFT code", "known_error": "In our tests on eleven compounds of Cr to Ni, VASP's U, which acts on other orbitals than our DFT code's, gave the d states 1 to 9 points more of the valence edge, in one made the lowest empty state another band's, and moved the d states' centre up by up to 0.4 eV and the anion's p down by up to 0.6 in the five where those were compared, while another choice of orbitals often changes a share by 10 to 60% of itself."}, "notes": ["Our DFT code projects the states on free atoms' orbitals, made orthogonal by Löwdin's method, and our own script averages over energy, so counts and shares are approximate.", "A shell's centre is the mean energy of the middle 80% of its filled states, over all its element's atoms, and its marks are the means around their 10% and 90% points. Its count includes its share of the bonds, so a formally empty shell has one too.", "What a shell has below the lowest energy that is counted, as in the 2s bands of N, O and F, is left out, so its count can be short.", "Energies are from the valence-band top, and states are counted down to −12 eV. A shell may have gaps between its marks, so its centre is a mean and needn't be a level. Weight in a distant band can pull a mark far out, and the centre too.", "The U lowers the filled states of the shell that it acts on and raises the empty ones, so these figures depend on its size.", "The shares of the highest filled and the lowest empty state are means over any states that are degenerate with them. Those within 0.3 eV can differ, since a flatter band nearby can outweigh that state.", "The empty d shell of Ca is projected on for the shares, and not for the counts.", "The d shell of Ca is wide enough to take in part of the neighbours' states, so its weight in the filled states can be too high.", "The remaining notes are on the crystal's structure and ground state.", "In our tests on oxides, the gap in r²SCAN with a U missed measured ones by 0.5 eV on average, and was about as often too wide as too narrow.", "r²SCAN+U can choose the wrong magnetic order, or give one to a crystal that really has none."], "caution": "Some of these results are doubtful; see the notes after them.", "values": {"filled_shells": {"Fe 3d": {"electrons_per_atom": 6.2, "centre_eV": -3.3, "lower_mark_eV": -6.2, "upper_mark_eV": -0.2}, "O 2p": {"electrons_per_atom": 5.5, "centre_eV": -4.06, "lower_mark_eV": -6.0, "upper_mark_eV": -2.8}}, "shares_within_0.3_eV_of_the_valence_band_top_percent": {"Fe 3d": 88, "O 2p": 11, "the rest": 1}, "shares_within_0.3_eV_of_the_conduction_band_bottom_percent": {"Fe 3d": 7, "O 2p": 3, "the rest": 89}, "shares_of_the_highest_filled_state_percent": {"Fe 3d": 87, "O 2p": 12, "the rest": 1}, "shares_of_the_lowest_empty_state_percent": {"Fe 3d": 1, "the rest": 98}}, "structure": {"cell": {"a": 4.289, "b": 8.482, "c": 8.532}, "sites": [["Ca", "1a", 0, 0, 0], ["Mg", "1c", 0, 0, 0.5], ["Mg", "1g", 0, 0.5, 0.5], ["Mg", "2o", 0.5, 0.2558, 0], ["Mg", "2p", 0.5, 0.2513, 0.5], ["Mg", "2s", 0.5, 0, 0.2561], ["Mg", "2t", 0.5, 0.5, 0.2502], ["Mg", "4u", 0, 0.2536, 0.2552], ["Fe", "1e", 0, 0.5, 0], ["O", "1b", 0.5, 0, 0], ["O", "1d", 0.5, 0, 0.5], ["O", "1f", 0.5, 0.5, 0], ["O", "1h", 0.5, 0.5, 0.5], ["O", "2m", 0, 0.2622, 0], ["O", "2n", 0, 0.2511, 0.5], ["O", "2q", 0, 0, 0.2635], ["O", "2r", 0, 0.5, 0.2601], ["O", "4v", 0.5, 0.25, 0.2495]], "relaxed_in": "r²SCAN+U (U = 2.5 eV on Fe)", "starting_structure": "a calculated one from the Materials Project"}, "ground_state": {"method": "r²SCAN+U", "program": "our DFT code", "energy_above_hull_meV_per_atom": 42, "magnetic_order": "antiferromagnetic"}, "notes_on_the_results": {"notes": ["The rest of the states lies in shells that aren't named, such as most elements' outer s, or in no orbital, as between the atoms. At the conduction-band bottom it is so large that the named shells are a poor description. Most metals' empty p shells aren't projected on, so their neighbours' counts and shares take in part of that weight.", "The remaining notes are on the crystal's structure and ground state.", "The lowest calculated mixture of competing phases rests on the fitted energy of Fe, with which that metal's compounds are usually off by 0.1 eV for each of its atoms, and seldom by over 0.3. Alloys and other metal-rich compounds of Fe are left out in r²SCAN+U, and one of them might lower the mixture.", "The electrons with a U may settle in several states, and this is the lowest that a search found in this cell."]}, "run_times": {"this_property": ["Our DFT code, r²SCAN+U single point with density of states, 2 runs (64 atoms, 4×4×4 k-mesh, 8×8×8 k-mesh for the density of states, spin-polarised): 4.4 to 4.7 min each on 16 vCPUs (AMD EPYC).", "Of these, the runs added for the analysis of the shells (methods run: r²SCAN+U) used 75 vCPU-minutes.", "Of these, the runs added for the analysis of the band edges (methods run: r²SCAN+U) used 70 vCPU-minutes.", "A calculation may also rest on runs that weren't added for it."]}}